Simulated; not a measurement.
{"formula": "Ba5As2PO", "space_group": "Cmc2_1", "property": "refractive index and optical absorption", "method": {"name": "r²SCAN+rVV10 by independent particles, moved to HSE06's gap, without excitons, local fields, phonons or spin–orbit coupling", "program": "dft", "known_error": "We have no test on magnets, and in our tests on 54 other crystals with direct gaps over 1.2 eV, it missed the refractive index measured below the gap by 3% on average."}, "notes": ["In a magnet one shift for all transitions is crude, and those within an ion's own shell, which colour many such crystals, are missing.", "The onsets share the error of HSE06's gap. We have no test on such magnets, and in our tests on 44 magnetic insulators of 3d metals HSE06 missed the measured gap by 0.7 eV on average.", "The remaining notes are on the crystal's structure and ground state.", "r²SCAN+rVV10 can choose the wrong magnetic order, or give one to a crystal that really has none."], "caution": "Some of these results are doubtful; see the notes after them.", "values": {"refractive_index_at_long_wavelengths": 3.06, "electronic_permittivity": 9.36, "refractive_index_at_589_nm": 3.05, "refractive_index_at_589_nm_by_polarisation": {"along a": 3.27, "along b": 3.13, "along c": 2.83}, "birefringence_at_long_wavelengths": 0.729, "birefringence_at_589_nm": 0.443, "abbe_number": null, "onset_of_direct_absorption_at_1_per_μm_eV": 0.85, "onset_above_band_gap_eV": 0.15, "onset_of_direct_absorption_at_10_per_μm_eV": 1.0, "direct_absorption_at_589_nm_per_μm": 12, "efficiency_of_an_ideal_solar_cell_0.5_μm_thick_by_direct_absorption_percent": 19.8}, "structure": {"cell": {"a": 4.954, "b": 18.6, "c": 12.238}, "sites": [["Ba", "4a", 0, 0.0436, 0], ["Ba", "4a", 0, 0.1457, 0.2877], ["Ba", "4a", 0, 0.1438, 0.6654], ["Ba", "4a", 0, 0.2398, 0.9667], ["Ba", "4a", 0, 0.4981, 0.2427], ["As", "4a", 0, 0.3294, 0.6107], ["As", "4a", 0, 0.4128, 0.9817], ["P", "4a", 0, 0.3373, 0.3484], ["O", "4a", 0, -0.0104, 0.7013]], "relaxed_in": "r²SCAN+rVV10", "starting_structure": "a calculated one from the Alexandria database"}, "ground_state": {"method": "r²SCAN+rVV10", "program": "dft", "energy_above_hull_meV_per_atom": 78, "magnetic_order": "antiferromagnetic"}, "notes_on_the_results": {"notes": ["Every transition is moved up by 0.31 eV, which makes the least direct gap 0.85 eV, as in HSE06. The band gap in HSE06 is 0.71 eV, and without phonons nothing is absorbed between the two.", "The transition across r²SCAN+rVV10's least direct gap is weak: its Kane energy 2|p|²/m is 0.04 eV, as a mean over polarisations (0.00 along a, 0.11 along b and 0.01 along c). The first transition at that point whose mean Kane energy is 1 eV or more lies 1.80 eV higher.", "The polarisations' onsets lie close together: their spread, from where one reaches 1 per μm to where all do, is 0.07 eV.", "Up to 8 eV, the mean ε₂, smoothed by 0.1 eV, has 5 peaks, of which the lowest in energy and the most prominent are 4.5 at 1.0 eV, 4.5 at 1.7 eV, 9.1 at 2.8 eV and 8.2 at 4.9 eV.", "Light of 589 nm lies above the direct gap, so the index there is the real part of a complex one, which we haven't tested and which can change fast with the wavelength. The mean index rises by 0.4717 from 656 to 486 nm, for an Abbe number of 4.4, which doesn't count, since the crystal absorbs at or near those wavelengths.", "Sunlight (AM1.5G) offers 60.4 mA/cm² above the band gap of 0.71 eV, of which a film 500 nm thick on a mirror, with no reflection at its front, absorbs 50.5 by direct transitions. With only the radiative loss of a perfect absorber with that gap, a film's efficiency would be 19.8%.", "The remaining notes are on the crystal's structure and ground state.", "The crystal's relaxation moved far from the starting structure.", "In r²SCAN+rVV10, a gap as narrow as this crystal's is often half the real one, or less."]}, "run_times": {"this_property": ["HSE06 single point with band energies (36 atoms, 4 k-points, bands at 9 k-points, spin-polarised): 3.7 min on 32 vCPUs (Intel Xeon).", "r²SCAN+rVV10 single point with independent-particle optics (36 atoms, 40 k-points, 477 bands, k·p interpolation between the k-points, spin-polarised): 7.5 min on 16 vCPUs (AMD EPYC).", "r²SCAN+rVV10 single point with independent-particle optics (36 atoms, 40 k-points, 1 k-point for the optics, 157 empty bands, spin-polarised): 6.0 min on 16 vCPUs (AMD EPYC).", "Together these used 5.6 vCPU-hours."]}}